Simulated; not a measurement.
{"formula": "Eu2UF8", "space_group": "I4/mmm", "property": "optical response and colour of a metal", "method": {"name": "r²SCAN+U (U = 1 eV on uranium)", "program": "dft", "known_error": "In our tests on 21 metals, its reflectance near 633 nm missed the measured one by 4 percentage points in the median, but by 19 to 28 in copper, TiN and AuAl₂, and in an earlier test by 38 in VN."}, "notes": ["The spectrum is that of independent particles, without local fields or spin–orbit coupling. The free electrons' damping isn't calculated, but taken as 0.1 eV. The transitions between bands are smeared by 0.1 eV, and their lifetimes, which would smooth peaks and dips, are left out.", "A reflectance is a flat surface's at normal incidence, and the colour is that of its mirror reflection in daylight. They and ε are means over polarisations. The film is free-standing and has that mean ε, and the sunlight is AM1.5G. The sphere is far smaller than the wavelength, and a value for a range is a mean over photon energy.", "The lowest plasmon is taken as the first energy at which ε₁ rises through zero with an ε₂ under 2, or under 5 if that zero is sharp. The strongest peak of energy loss can lie far higher.", "The remaining notes are on the crystal's structure and ground state.", "r²SCAN puts Eu's filled 4f levels too high, which narrows the gap of a compound of divalent Eu or closes it, and its volume can be 5% too small.", "The ground state's moments on uranium are the spins alone, without the orbital moments that spin–orbit coupling brings. The real moments on uranium, and their order, may be quite different, or they may vanish.", "r²SCAN+U can choose the wrong magnetic order, or give one to a crystal that really has none."], "caution": "The crystal's structure or ground state is in some doubt; see the notes after the results.", "structure": {"cell": {"a": 5.761, "c": 11.27}, "sites": [["Eu", "4d", 0, 0.5, 0.25], ["U", "2a", 0, 0, 0], ["F", "16m", 0.2306, 0.2306, 0.1295]], "relaxed_in": "r²SCAN+U (U = 1 eV on uranium)", "starting_structure": "a calculated one, made by putting other elements into a structure from the Materials Project or the Crystallography Open Database and relaxing it with the learned potential PET-OMat"}, "values": {"unscreened_plasma_energy_of_free_electrons_eV": 0.26, "least_unscreened_plasma_energy_over_polarisations_eV": 0.14, "polarisation_of_plasmon_and_onset": "across c", "lowest_plasmon_eV": 0.17, "interband_onset_eV": 9.25, "width_of_clear_window_above_plasmon_eV": 9.07, "reflectance_percent": {"450 nm": 6, "550 nm": 6, "633 nm": 6, "650 nm": 6}, "permittivity_at_633_nm": {"ε1": 2.7, "ε2": 0.04}, "interband_ε2": {"0.5 eV": 0.48, "0.75 eV": 0.03, "1 eV": 0.0, "1.25 eV": 0.0, "1.5 eV": 0.0, "2 eV": 0.04, "3 eV": 0.09, "5 eV": 0.44}, "colour_CIELAB": {"L*": 30, "a*": -2, "b*": 1, "C*": 2}, "sunlight_absorbed_by_an_opaque_piece_percent": 94, "daylight_through_a_10_nm_film_percent": 98, "width_of_hyperbolic_range_eV": 0.0, "absorption_of_a_small_sphere_in_water_um2_per_um3": {"400 to 700 nm": 0.71, "700 to 1350 nm": 0.01}, "mean_interband_ε2_from_800_to_2500_nm": 0.04}, "ground_state": {"method": "r²SCAN+U", "program": "dft", "energy_above_hull_meV_per_atom": 71, "magnetic_order": "ferromagnetic", "kind_of_order_is_decided_in_this_method": false}, "notes_on_the_results": {"notes": ["The free electrons' plasma energy is 0.26 eV (0.3 across c and 0.1 along c). The plasmon is given for light polarised across c, where the crystal conducts best. With the transitions between bands, the lowest plasmon lies at 0.17 eV, where that polarisation's ε₁ rises through zero and ε₂, with the free electrons' part, is 1.7. By axis, the lowest plasmons are: 0.17 eV across c and none under 8 eV along c.", "Up to 8 eV, the mean ε₂ of the transitions between bands has local peaks of 0.56 at 4.7 eV and 0.53 at 6.0 eV. For light polarised across c, the ε₂ of the transitions between bands first reaches 1 at 9.25 eV. It stays under 1 from the plasmon up to 9.25 eV, which is a clear window of 9.07 eV.", "Between 0.5 and 5 eV, a small sphere of it in water absorbs with its most prominent peak at 4.68 eV, where its cross-section for each volume is 7.6 μm² per μm³ and ε is 2.7 + 0.73i. The sphere's plasmon needs ε₁ near −3.5 and a small ε₂.", "These are the figures of the magnetic order that is given, and can change much with that order. The plasma energy and colour can be far off if the moments are false. Correlation, which makes the electrons of a narrow f band heavier, is left out, so the real plasma energies are probably lower. r²SCAN+U misplaces the f levels of Eu and uranium, so the transitions from or to them are unreliable.", "The remaining notes are on the crystal's structure and ground state.", "The magnetic order is undecided, since the lowest states are too close to rank with confidence.", "The ground state's Fermi level lies less than 0.1 eV below a gap of about 1.9 eV, with 1 hole between them for every 11 atoms.", "The crystal comes out as a metal with its U, which suits insulators: a U favours moments, and an order of charges or orbitals that would open a gap can be missed."]}, "run_times": {"this_property": ["r²SCAN+U single point with independent-particle optics (11 atoms, 432 k-points, 92 empty bands, k·p interpolation between the k-points, spin-polarised): 24 min on 16 vCPUs (Intel Xeon)."]}}